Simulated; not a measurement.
{"step": "Ru(CH2CHCHCH2)(PhEt)* → Ru(cyclo[C(CHCH3)CHCHCHCHCH])(CH2CHCHCH2)* + H*", "covered_by": "H*, 16 in the cell, or 10.1 a nm²", "abbreviations": {"PhEt": "ethylbenzene, C8H10"}, "face": "Ru(0001)", "about": "Part of a network of reactions for the thermal atomic layer deposition of Ru on itself. The slab was cut from the crystal at rev-vdW-DF2's lattice (a = 2.711, c = 4.276 Å), and is 6.4 Å thick, with its lowest 50% of atoms held. In rev-vdW-DF2's tests of this slab with Cl, CO and an adatom, a finer k-mesh than the energies' moved an energy of adsorption by up to 0.01 eV (0.5%), a wider cell (where the site was the same) by 0.01 eV (0.6%), and more held layers by 0.07 eV (3.3%), where the percentages are of those energies' mean size.", "method": "Plane-wave PAW DFT in our DFT code. rev-vdW-DF2 made the structures and vibrations, from starts that learned potentials proposed, and r²SCAN+rVV10, optB88-vdW and RPBE are single points on those structures. optB88-vdW is close kin to rev-vdW-DF2, so their agreement shows little. RPBE has no dispersion, so it binds large fragments too weakly, to the slab and to each other. A star marks what is adsorbed. Energies are electronic, with no zero-point energy unless they say so. PET-MAD ran with D3 dispersion. The slab is Ru100, with its lowest 50 atoms held, in a cell of 1.59 nm² by 25 Å, with a dipole correction. Its k-mesh is 2×2 shifted for structures and 3×3 shifted for energies, which are extrapolated from a Gaussian smearing of 0.2 eV. Each energy had a search for lower electronic states. rev-vdW-DF2's also tested for a magnet, and the other methods have spin only where it found one. In a bond or a structure the slab's atoms are marked (s) and the layer's (l), and z is from the slab's highest atom under the layer alone. Atoms count as bonded within 1.22 times the sum of their covalent radii plus 0.1 Å, and hollows of different stacking aren't told apart. Wavenumbers are with the slab held still, so by the reduced mass the stretch of a bond to one of its atoms is too low, by up to about half where that atom is much the lighter. The layer is held still too, so the stretch of a heavy atom's bond to one of its light atoms can be several times too low. The layer's copies are spectators, and whatever the equation names is added to them. Every structure has that same count, which stay whole on the slab but are arranged anew, and its energy is taken against the layer alone, as its own search arranged it, which needn't be the lowest way. What is added can squeeze the spectators into the rest of a small cell, which can cost more than on a wide face at this coverage. Only a metal atom that is added, bare or in a complex, may bond to spectators, and not if one of its ligands is their like. Any other bond to one counts as another species, and so as another step. Whether such a layer would form, or last at a process's temperature, isn't tested here. Each reactant and product is at its lowest found, in a cell of its own with the whole layer. But Ru(CH2CHCHCH2)(PhEt)* was sought by landing the free molecule, so a lower form may lie behind a barrier. A path may pass through such a form, and the values still count from the given one.", "the_layer_alone_in_rev-vdW-DF2": {"copies_by_their_bonds": {"H to 3 Ru": 16}}, "search": "The learned potential PET-MAD began 18 scans and 40 guesses with the bonds half made, tried tops in 64 further arrangements of the spectators, and refined the lowest. A further search put DFT's top on the clean face among the spectators. DFT tried only the lowest few paths, and a lower one may exist. Moves between sites, of the spectators too, are taken to be faster than the step.", "known_errors": ["Against 15 barriers of small molecules on Ru, Rh, Ir and NiAl, derived from measurements (three are those of functionals that match molecular beams, one of them RPBE), the mean absolute error was 0.41 eV (46% of the mean size) in rev-vdW-DF2, 0.50 (55%) in r²SCAN+rVV10, 0.35 (39%) in optB88-vdW and 0.16 (18%) in RPBE. On average rev-vdW-DF2 put the 7 from the gas 0.56 eV (77%) too low, the 5 splittings on the surface 0.29 eV (31%) too low and the 3 recombinations 0.28 eV (22%) too high. In rev-vdW-DF2, 29 differences between them of over 0.2 eV (0.87 on average) were 58% off, and 86% had the right sign. So rev-vdW-DF2 missed our pass mark (0.2 eV and 25%, with differences under 50% off and 85% right in sign). RPBE met it. Trends between faces are barely tested. No measured case had a halogen, a precursor or a large ligand, or was on Mo or a silicide.", "In all 26 whole reactions that were checked against tabulated enthalpies (of metal halides, carbonyls and RuO₄), all four methods put the way from the gaseous precursor to the film too far uphill, by a mean 1.6 to 1.9 eV a molecule (47% to 57% of the mean size). Their spread doesn't show this error, and how it's shared among the steps is unknown.", "That check is of clean faces. Among spectators only two values were checked, water's binding among O on Ru and CO's barrier to burning among O on Rh (with 0.44 of a layer, against the measured 0.5), and the mean absolute error was 0.18 eV (20% of the mean size) in rev-vdW-DF2, 0.33 (37%) in r²SCAN+rVV10, 0.18 (21%) in optB88-vdW and 0.27 (30%) in RPBE. These are too few for a pass.", "A lower arrangement may exist. A fragment that is no step's reactant has seldom had such a start.", "Of 161 random states and tops on covered faces, a search twice as long from another seed found one lower by over 0.1 eV for 29 (18%), by 1.12 eV at most, and only a higher one for 25. It found one for 1 of the 2 that had none.", "In 14 random cases with no spin in the narrower cells, VASP's r²SCAN+rVV10 gave the saddles' heights over their two ends within 0.008 eV of this program's on average (1.0% of their mean size), and 0.04 eV at worst."], "outcome": "The top is a saddle that was converged on DFT's forces, with a negative curvature along its mode. DFT relaxations from its two sides gave the structures before and after it. Those could stop at 0.05 eV/Å, so either may be a shelf and no true minimum.", "top_above_the_reactants_eV": {"covered": {"rev-vdW-DF2": 0.46, "r²SCAN+rVV10": 0.44, "optB88-vdW": 0.56, "RPBE": 0.73, "range": "0.29 eV, 53% of their mean size (0.12 eV without RPBE)"}, "clean": {"rev-vdW-DF2": 0.6, "r²SCAN+rVV10": 0.56, "optB88-vdW": 0.67, "RPBE": 0.89}}, "top_above_the_free_molecule_eV": {"covered": {"rev-vdW-DF2": -2.38, "r²SCAN+rVV10": -2.85, "optB88-vdW": -2.19, "RPBE": 0.75, "range": "3.60 eV, 176% of their mean size (0.66 eV without RPBE)", "signs": "differ, but only by RPBE's"}, "clean": {"rev-vdW-DF2": -2.93, "r²SCAN+rVV10": -3.45, "optB88-vdW": -2.74, "RPBE": 0.15}}, "rise_of_the_top_from_the_clean_face_eV": {"rev-vdW-DF2": 0.55, "r²SCAN+rVV10": 0.6, "optB88-vdW": 0.55, "RPBE": 0.6, "range": "0.05 eV, 9% of their mean size (0.05 eV without RPBE)", "signs": "agree"}, "entrance": "PET-MAD pressed the molecule through the layer onto the slab and lifted it off in several ways, and DFT relaxed only the highest point of the lowest one or two, with the height of its centre held and springs that keep its bonds from stretching far, which can raise it. A point whose layer then moved by over 0.8 Å is passed over, so the easiest way in may be lower. It lay 2.6 Å from the slab, and at -0.75 eV against the free molecule in rev-vdW-DF2. So no clear barrier over the gas was seen, but the potential may hide one further in.", "rates": {"about": "By transition-state theory, at kT/h over the highest in free energy of the top and the two sides, with no tunnelling, diffusion or count of equivalent paths. Where two fragments meet, a constant is per site, and is to be multiplied by both coverages. The adsorbate's atoms vibrate harmonically on a rigid slab, with imaginary modes and those under 50 cm⁻¹ raised to that, which understates the entropy of what is loosely bound. They leave out the layer's own vibrations and the entropy of its arrangements. The products apart have no energy here, so no rise to them is counted.", "°C": [200, 300, 400], "forward": {"rev-vdW-DF2_zero_point_change_to_the_top_eV": -0.15, "rev-vdW-DF2_prefactor_over_the_top_at_300_°C_per_s": "2.1e+12", "log10_rate_constant_per_s": {"rev-vdW-DF2": [9.0, 9.6, 10.0], "r²SCAN+rVV10": [9.2, 9.8, 10.2], "optB88-vdW": [7.9, 8.7, 9.3], "RPBE": [6.1, 7.2, 8.0], "range": [3.1, 2.6, 2.2], "range_without_RPBE": [1.3, 1.1, 0.9]}}, "from_the_gas": {"about": "Of an ideal gas that is trapped at every collision, and then either leaves or takes this step, on 15 sites a nm². It assumes a free way to where the path begins, which may be a ready hole in the layer, so the real chance may be orders of magnitude lower.", "collisions_per_site_and_s_at_10_Pa": [5000.0, 4500.0, 4200.0], "log10_chance_per_collision_if_the_way_in_is_free": {"rev-vdW-DF2": [0.0, 0.0, 0.0], "r²SCAN+rVV10": [0.0, 0.0, 0.0], "optB88-vdW": [0.0, 0.0, 0.0], "RPBE": [-12.5, -11.4, -10.5], "range": [12.5, 11.4, 10.5], "range_without_RPBE": [0.0, 0.0, 0.0]}}}, "in_rev-vdW-DF2": {"apart": {"Ru(CH2CHCHCH2)(PhEt)*": "Ru to 3 Ru; C to 1 Ru (×6)", "H*": "H to 3 Ru"}, "along_the_path": {"before": {"eV_against_the_top_on_the_structures_mesh": -0.46, "parting_C16–H18_Å": 1.11, "bonded": "Ru to 3 Ru; C to 1 Ru (×6)"}, "top": {"eV_against_the_top_on_the_structures_mesh": 0.0, "parting_C16–H18_Å": 1.49, "bonded": "Ru to 3 Ru; C to 1 Ru (×7); H to 1 Ru"}, "after": {"eV_against_the_top_on_the_structures_mesh": -0.45, "parting_C16–H18_Å": 2.31, "bonded": "Ru to 3 Ru; C to 1 Ru (×7); H to 3 Ru"}}, "at_the_top": {"bonds_to_the_slab_Å": {"Ru1–Ru(s)": [2.54, 2.69, 2.7], "C16–Ru(s)": [2.41], "H18–Ru(s)": [1.71], "C19–Ru(s)": [2.41], "C20–Ru(s)": [2.21], "C22–Ru(s)": [2.38], "C24–Ru(s)": [2.19], "C26–Ru(s)": [2.21], "C28–Ru(s)": [2.17]}, "own_bonds_Å": {"Ru1–C2": 2.19, "Ru1–C5": 2.18, "C2–C5": 1.43, "Ru1–C7": 2.17, "C5–C7": 1.42, "Ru1–C9": 2.16, "C7–C9": 1.43, "C12–C16": 1.52, "C16–C19": 1.48, "C19–C20": 1.46, "C20–C22": 1.45, "C22–C24": 1.42, "Ru1–C26": 2.51, "C24–C26": 1.48, "Ru1–H27": 1.85, "C26–H27": 1.17, "C19–C28": 1.44, "C26–C28": 1.48}, "bader_charge_e": -0.37, "bader_charges_e": {"Ru1": 0.4, "C2": -0.13, "C5": -0.1, "C7": -0.1, "C9": -0.11, "C12": 0.04, "C16": -0.09, "C19": -0.07, "C20": -0.1, "C22": -0.1, "C24": -0.11, "C26": -0.15, "C28": -0.13}, "work_function_eV": {"the_layer_alone": 5.28, "with_it": 4.12}, "wavenumbers_cm-1": "927i 49 70 79 86 114 128 138 147 160 197 227 271 278 293 317 352 358 371 412 423 435 465 469 508 524 550 569 630 636 713 744 750 784 805 827 841 849 865 898 903 922 931 936 940 956 994 1016 1034 1039 1050 1120 1125 1155 1162 1187 1218 1238 1256 1300 1350 1356 1359 1362 1396 1423 1423 1429 1443 1446 1453 1736 2218 2920 2929 2992 3004 3007 3018 3022 3042 3052 3054 3072 3075 3093 3111", "to_the_nearest_spectators_Å": ["H3–H(l) 2.17", "H10–H(l) 2.28", "H3–H(l) 2.47"], "structure_Å": "Ru1 0.00 0.00 2.16; C2 -0.64 -1.91 3.03; H3 -1.62 -2.33 2.77; H4 0.18 -2.63 2.93; C5 -0.61 -0.91 4.04; H6 -1.52 -0.57 4.55; C7 0.61 -0.22 4.23; H8 0.64 0.66 4.89; C9 1.71 -0.54 3.37; H10 1.97 -1.58 3.17; H11 2.57 0.13 3.36; C12 2.70 6.61 3.32; H13 2.00 7.39 3.01; H14 2.44 6.28 4.34; H15 3.70 7.06 3.34; C16 2.68 5.41 2.38; H17 3.39 4.65 2.75; H18 3.76 5.63 1.38; C19 1.39 4.73 2.11; C20 0.14 5.47 2.13; H21 0.12 6.41 2.69; C22 -1.10 4.71 2.13; H23 -2.00 5.24 2.46; C24 -1.13 3.29 2.09; H25 -2.02 2.78 2.48; C26 0.12 2.50 1.99; H27 0.13 1.71 2.85; C28 1.37 3.29 2.04; H29 2.26 2.77 2.39; Ru(s) -1.30 -0.92 -0.01; Ru(s) 1.33 -0.91 -0.01; Ru(s) 0.02 1.44 0.06; Ru(s) 2.75 6.05 0.06; Ru(s) 1.42 3.73 -0.09; Ru(s) 0.02 6.06 0.01; Ru(s) -1.39 3.76 -0.04; H(l) -2.70 -1.68 1.01; H(l) 2.71 -1.70 1.01; H(l) -1.37 -4.06 1.02"}}, "doubts": ["Some of these results are doubtful; see the notes after them."], "notes_on_the_results": {"doubts": ["Ru(CH2CHCHCH2)(PhEt)* has a ring that lies on the surface, and holds its Ru by only one carbon, so it's well on the way to splitting.", "Ru(CH2CHCHCH2)(PhEt)* on the clean face is 0.16 eV higher in rev-vdW-DF2 in the lowest pose found with no bond past the usual limit."]}, "run_times": ["a search for a fragment's layers with the learned potential PET-MAD (138 atoms): 2,236 s on 16 vCPUs (AMD EPYC).", "anneals by molecular dynamics, and relaxations with a learned potential, and not DFT (116 atoms): 110 s on one shared H100.", "relaxations with a learned potential, and not DFT (116 atoms): 1 s on one shared H100.", "rev-vdW-DF2 relaxation of a slab in our DFT code, 5 runs (116 atoms): 65 to 117 s each on 16 vCPUs (AMD EPYC, Intel Xeon).", "rev-vdW-DF2 single point on a slab in our DFT code, with a search for lower electronic states, 3 runs (116 atoms): 39 to 776 s each on 16 vCPUs (AMD EPYC).", "a search for a fragment's poses with the learned potential PET-MAD (129 atoms): 1,349 s on 16 vCPUs (AMD EPYC).", "a search for a step's saddles with the learned potential PET-MAD, 3 runs (129 to 145 atoms): 699 to 1,674 s each on 16 vCPUs (AMD EPYC, Intel Xeon).", "a search for a fragment's poses among spectators with the learned potential PET-MAD (145 atoms): 1,815 s on 16 vCPUs (Intel Xeon).", "rev-vdW-DF2 search for a saddle and its ends in our DFT code, with the learned potential PET-MAD choosing the steps, 3 runs (145 atoms): 1,429 to 2,369 s each on 16 vCPUs (AMD EPYC, Intel Xeon).", "r²SCAN+rVV10 single point on a slab in our DFT code, with a search for lower electronic states, 2 runs (116 to 145 atoms): 365 to 520 s each on 16 vCPUs (AMD EPYC).", "optB88-vdW single point on a slab in our DFT code, with a search for lower electronic states, 2 runs (116 to 145 atoms): 90 to 125 s each on 16 vCPUs (AMD EPYC).", "RPBE single point on a slab in our DFT code, with a search for lower electronic states, 2 runs (116 to 145 atoms): 61 to 102 s each on 16 vCPUs (AMD EPYC).", "a run of our DFT code that needed more memory (145 atoms): 1,005 s on 16 vCPUs (AMD EPYC).", "rev-vdW-DF2 single point on a slab in our DFT code, with a search for lower electronic states (145 atoms): 681 s on 32 vCPUs (Intel Xeon).", "rev-vdW-DF2 force constants of an adsorbate by finite differences in our DFT code, 5 runs (145 atoms): 1,259 to 2,485 s each on 16 vCPUs (AMD EPYC, Intel Xeon)."]}